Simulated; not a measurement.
{"formula": "Rh2ZrSn", "space_group": "I4/mmm", "property": "electric field gradients and quadrupole couplings", "method": {"name": "r²SCAN", "program": "dft", "known_error": "In our tests on 74 crystals, 83 quadrupole couplings of various elements lay typically 10% from the measured ones, and within 25% four times in five, though small ones can be far off."}, "notes": ["The gradients are for atoms at rest. Vzz is the tensor's principal value of largest size. A coupling is the size of eQVzz/h, for the isotope's tabulated quadrupole moment Q (Stone, IAEA, INDC(NDS)-0833, 2021).", "Spin–orbit coupling is left out, which can move the gradients at and beside Sn. In our tests it moved some heavy elements' by next to nothing, and Bi's in Bi₂Se₃ by over half."], "caution": "Some of these results are doubtful; see the notes after them.", "values": {"sites": {"Rh": {"Vzz_1e21_V_per_m2": -4.89, "asymmetry": 0.0}, "Zr": {"Vzz_1e21_V_per_m2": -1.36, "asymmetry": 0.0, "Vzz_axis": "along c", "isotope": "91Zr", "quadrupole_coupling_size_MHz": 5.79, "highest_NQR_line_MHz": 1.74}, "Sn": {"Vzz_1e21_V_per_m2": 4.18, "asymmetry": 0.0}}}, "structure": {"cell": {"a": 4.268, "c": 7.435}, "sites": [["Rh", "4d", 0, 0.5, 0.25], ["Zr", "2a", 0, 0, 0], ["Sn", "2b", 0, 0, 0.5]], "relaxed_in": "r²SCAN", "starting_structure": "a calculated one from the Open Quantum Materials Database"}, "ground_state": {"method": "r²SCAN", "program": "dft", "energy_above_hull_meV_per_atom": 4, "magnetic_order": "none"}, "notes_on_the_results": {"notes": ["At Rh and Sn, a coarser mesh of k-points may change the gradient by up to a quarter, or by 0.04 × 10²¹ V/m² where it is small."]}, "run_times": {"this_property": ["r²SCAN single point with electric field gradients (4 atoms, 16,000 k-points): 19 s on 16 vCPUs (Intel Xeon).", "r²SCAN single point with electric field gradients (4 atoms, 19×19×19 k-mesh): 27 s on 4 vCPUs (AMD EPYC).", "Together these used 6.9 vCPU-minutes."]}}